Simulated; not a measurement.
{"formula": "Sr5Mg4Ag", "space_group": "P4/mmm", "property": "optical response and colour of a metal", "method": {"name": "r²SCAN", "program": "dft", "known_error": "In our tests on 21 metals, its reflectance near 633 nm missed the measured one by 4 percentage points in the median, but by 19 to 28 in copper, TiN and AuAl₂, and in an earlier test by 38 in VN."}, "notes": ["The spectrum is that of independent particles, without local fields or spin–orbit coupling. The free electrons' damping isn't calculated, but taken as 0.1 eV. The transitions between bands are smeared by 0.1 eV, and their lifetimes, which would smooth peaks and dips, are left out.", "A reflectance is a flat surface's at normal incidence, and the colour is that of its mirror reflection in daylight. They and ε are means over polarisations. The film is free-standing and has that mean ε, and the sunlight is AM1.5G. The sphere is far smaller than the wavelength, and a value for a range is a mean over photon energy. The dip is the lowest clear local minimum from 390 to 750 nm, and its place is only rough.", "The lowest plasmon is taken as the first energy at which ε₁ rises through zero with an ε₂ under 2, or under 5 if that zero is sharp. The strongest peak of energy loss can lie far higher. Over 8 eV ε₁ often grazes zero, so the plasmon can be many eV wide, and another zero could have counted. Its energy hasn't been tested against measurement."], "structure": {"cell": {"a": 4.087, "c": 21.123}, "sites": [["Sr", "1a", 0, 0, 0], ["Sr", "2g", 0, 0, 0.2057], ["Sr", "2g", 0, 0, 0.4115], ["Mg", "2h", 0.5, 0.5, 0.1031], ["Mg", "2h", 0.5, 0.5, 0.3071], ["Ag", "1d", 0.5, 0.5, 0.5]], "relaxed_in": "r²SCAN", "starting_structure": "a calculated one from the Alexandria database"}, "values": {"unscreened_plasma_energy_of_free_electrons_eV": 4.27, "least_unscreened_plasma_energy_over_polarisations_eV": 4.04, "polarisation_of_plasmon_and_onset": "none, as they are those of the mean ε", "lowest_plasmon_eV": 8.57, "interband_onset_eV": null, "reflectance_percent": {"450 nm": 59, "550 nm": 55, "633 nm": 47, "650 nm": 46}, "permittivity_at_633_nm": {"ε1": -1.8, "ε2": 10}, "dip_in_reflectance": {"wavelength_nm": 670, "reflectance_percent": 46}, "interband_ε2": {"0.5 eV": 69, "0.75 eV": 20, "1 eV": 11, "1.25 eV": 6.3, "1.5 eV": 5.9, "2 eV": 11, "3 eV": 4.9, "5 eV": 1.8}, "plasmonic_quality_−ε1/ε2_at_633_nm": 0.17, "colour_CIELAB": {"L*": 79, "a*": -7, "b*": -5, "C*": 8}, "sunlight_absorbed_by_an_opaque_piece_percent": 35, "daylight_through_a_10_nm_film_percent": 36, "width_of_hyperbolic_range_eV": 0.0, "absorption_of_a_small_sphere_in_water_um2_per_um3": {"400 to 700 nm": 34, "700 to 1350 nm": 11}, "mean_interband_ε2_from_800_to_2500_nm": 16}, "ground_state": {"method": "r²SCAN", "program": "dft", "energy_above_hull_meV_per_atom": 51, "magnetic_order": "none"}, "notes_on_the_results": {"notes": ["The free electrons' plasma energy is 4.27 eV (4.4 across c and 4.0 along c). With the transitions between bands, the lowest plasmon lies at 8.57 eV, where the mean ε₁ rises through zero and ε₂, with the free electrons' part, is 0.58.", "Up to 8 eV, the mean ε₂ of the transitions between bands has a local peak of 12 at 2.2 eV. It is already over 1 at 0.3 eV, the lowest energy that is looked at, so no onset is given. A clear window, in which it stays under 1 just above the plasmon, is looked for only where the plasmon lies under 5 eV.", "Between 0.5 and 5 eV, a small sphere of it in water absorbs with its most prominent peak at 4.40 eV, where its cross-section for each volume is 169 μm² per μm³ and ε is −2.6 + 2.1i for the polarisation that absorbs most. The sphere's plasmon needs ε₁ near −3.5 and a small ε₂."]}, "run_times": {"this_property": ["r²SCAN single point with independent-particle optics (10 atoms, 162 k-points, 177 bands, k·p interpolation between the k-points): 90 s on 4 vCPUs (AMD EPYC)."]}}